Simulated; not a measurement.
{"formula": "C8H6F3N5O2", "space_group": "P-1", "property": "spin–orbit splittings at the band edges", "method": {"name": "r²SCAN with spin–orbit coupling", "program": "dft", "known_error": "In our tests on 11 semiconductors with no atom heavier than tellurium, r²SCAN's split-off energies were typically 5% under the measured ones (in Carrier and Wei, arXiv:cond-mat/0403409), while its gaps are usually too narrow, and its spin splittings have had only one test against measurement (Sakano et al., arXiv:1205.3005)."}, "notes": ["The bands, and so the gap, were made self-consistent with spin–orbit coupling, with no atom moved.", "The crystal has an inversion, which with time reversal keeps every level twofold, so no band's spins are split.", "Coordinates of k are in the reciprocal axes of the conventional cell.", "The remaining notes are on the crystal's structure and ground state.", "In a crystal of molecules, the gap in r²SCAN+rVV10 was typically 35 to 45% narrower than by G₀W₀ in our tests."], "structure": {"cell": {"a": 4.588, "b": 9.172, "c": 11.75, "alpha": 92.4, "beta": 100.97, "gamma": 93.25}, "sites": [["C", "2i", 0.0133, 0.3325, 0.1576], ["C", "2i", 0.09, 0.1897, 0.3249], ["C", "2i", 0.1811, 0.3045, 0.2649], ["C", "2i", 0.2421, 0.7567, 0.8889], ["C", "2i", 0.3539, 0.6921, 0.4097], ["C", "2i", 0.3233, 0.8707, 0.8249], ["C", "2i", 0.4426, 0.8333, 0.3531], ["C", "2i", 0.4263, 0.7293, 0.9998], ["H", "2i", 0.079, 0.4238, 0.1101], ["H", "2i", 0.0306, 0.2261, 0.8013], ["H", "2i", 0.2019, 0.1608, 0.4099], ["H", "2i", 0.2269, 0.9787, 0.6716], ["H", "2i", 0.379, 0.3726, 0.3024], ["H", "2i", 0.5189, 0.9444, 0.8529], ["O", "2i", 0.2728, 0.8696, 0.2644], ["O", "2i", 0.3171, 0.1034, 0.5955], ["N", "2i", 0.1582, 0.8927, 0.7214], ["N", "2i", 0.2294, 0.2616, 0.8589], ["N", "2i", 0.3185, 0.1944, 0.955], ["N", "2i", 0.3668, 0.6207, 0.0678], ["N", "2i", 0.4118, 0.3719, 0.8428], ["F", "2i", 0.1203, 0.6153, 0.3446], ["F", "2i", 0.2814, 0.7254, 0.5136], ["F", "2i", 0.419, 0.3951, 0.5706]], "relaxed_in": "r²SCAN+rVV10", "starting_structure": "a measured one from the Crystallography Open Database"}, "values": {"r²SCAN_gap_without_the_coupling_eV": 3.56, "r²SCAN_gap_with_the_coupling_eV": 3.56, "valence_top_at": "zone-boundary point k = (0.5, −0.5, 0)", "conduction_bottom_at": "near k = (0, 0.45, −0.4)", "valence_spin_splitting_meV": 0, "valence_spin_splitting_coefficient_α_eV_Å": 0, "conduction_spin_splitting_meV": 0, "conduction_spin_splitting_coefficient_α_eV_Å": 0}, "ground_state": {"method": "r²SCAN+rVV10", "program": "dft", "energy_above_hull_meV_per_atom": 286, "magnetic_order": "none"}, "notes_on_the_results": {"notes": ["Without the coupling, neither edge is a threefold level that lies clear of the other bands, so no split-off energy is given.", "The remaining notes are on the crystal's structure and ground state.", "Its volume ends 10% smaller than in the measured structure from which it began. The calculation leaves out thermal and zero-point expansion."]}, "run_times": {"this_property": ["r²SCAN single point, 2 runs (48 atoms): 6 s (20 k-points) and 16 s (84 k-points) on 16 vCPUs (AMD EPYC).", "r²SCAN single point with band energies, 3 runs (48 atoms, 20 k-points): from 6 s (bands at 15 k-points) to 25 s (bands at 99 k-points) on 16 vCPUs (AMD EPYC), summing to 51 s.", "r²SCAN+SOC single point with band energies (48 atoms, 20 k-points, with a search for the band edges over many further k-points): 25 s on 16 vCPUs (AMD EPYC).", "Together these used 26 vCPU-minutes."]}}